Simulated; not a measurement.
{"formula": "InSn4", "space_group": "Cmmm", "property": "orbital make-up of the electronic states", "method": {"name": "r²SCAN, with Löwdin's projections of the states", "program": "our DFT code", "known_error": "In our tests on 61 crystals, our DFT code and VASP agreed within 0.05 eV on a centre and 1 point on a share nine times in ten, but another choice of orbitals often changes a share by 10 to 60% of itself, and typically moves a centre by 0.1 eV, or by 0.3 for an early metal's d and 0.7 for a metal's p."}, "notes": ["Our DFT code projects the states on free atoms' orbitals, made orthogonal by Löwdin's method, and our own script averages over energy, so counts and shares are approximate.", "A shell's centre is the mean energy of the middle 80% of its filled states, over all its element's atoms, and its marks are the means around their 10% and 90% points. Its count includes its share of the bonds, so a formally empty shell has one too.", "Energies are from the Fermi level, and states are counted down to −17 eV. A shell may have gaps between its marks, so its centre is a mean and needn't be a level. Weight in a distant band can pull a mark far out, and the centre too.", "Densities of states are of both spins, and are converged to about 5%, except beside narrow peaks and in dips. Those at the Fermi level are averaged over about 0.1 eV, so beside a steep edge they take in its tail.", "The rest of the states lies in shells that aren't named, such as most elements' outer s, or in no orbital, as between the atoms.", "These states are calculated without spin–orbit coupling, which would split In 5p and Sn 5p.", "The remaining notes are on the crystal's structure and ground state.", "r²SCAN puts grey tin, the reference for Sn, about 0.1 eV per atom too far below white tin, the metal (against the real difference in Mehl et al., arXiv:2010.07168). So a metal's formation energy can be about 0.1 eV too high for each Sn atom, as our fit to measured intermetallics also finds, with a wide scatter. That changes its energy above the hull only where elemental Sn is a competing phase."], "structure": {"cell": {"a": 3.225, "b": 28.01, "c": 3.032}, "sites": [["In", "2a", 0, 0, 0], ["Sn", "4i", 0, 0.2, 0], ["Sn", "4i", 0, 0.3997, 0]], "relaxed_in": "r²SCAN", "starting_structure": "a calculated one from the Alexandria database"}, "values": {"filled_shells": {"In 5s": {"electrons_per_atom": 1.3, "centre_eV": -4.85, "lower_mark_eV": -8.4, "upper_mark_eV": -1.4}, "In 5p": {"electrons_per_atom": 1.8, "centre_eV": -3.38, "lower_mark_eV": -8.5, "upper_mark_eV": -0.4}, "Sn 5s": {"electrons_per_atom": 1.6, "centre_eV": -6.85, "lower_mark_eV": -10.0, "upper_mark_eV": -2.3}, "Sn 5p": {"electrons_per_atom": 2.4, "centre_eV": -3.18, "lower_mark_eV": -8.2, "upper_mark_eV": -0.6}}, "states_at_the_fermi_level_per_eV_per_atom": 0.48, "mean_states_per_eV_per_atom_in_ranges_from_the_fermi_level": {"−1.5 to 0 eV": 0.5, "−0.3 to 0 eV": 0.47, "0 to 0.3 eV": 0.47, "0 to 1.5 eV": 0.47}, "shares_at_the_fermi_level_percent": {"Sn 5p": 64, "In 5p": 18, "Sn 5s": 13, "In 5s": 3, "the rest": 2}, "states_at_the_fermi_level_per_eV_per_atom_of_its_element": {"In 5s": 0.075, "In 5p": 0.42, "Sn 5s": 0.076, "Sn 5p": 0.38}}, "ground_state": {"method": "r²SCAN", "program": "our DFT code", "energy_above_hull_meV_per_atom": 108, "magnetic_order": "none"}, "notes_on_the_results": {"notes": ["Within 1.5 eV of the Fermi level the density of states, per eV and atom and averaged over about 0.1 eV, is highest (0.54) at the lower end of that range. Within 1.5 eV of the Fermi level it is lowest (0.45) at +0.30 eV."]}, "run_times": {"this_property": ["Our DFT code, r²SCAN single point with density of states (5 atoms, 1,452 k-points, 8,800-point k-mesh for the density of states): 53 s on 16 vCPUs (Intel Xeon)."]}}